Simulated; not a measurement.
{"series": "A molecule breaks one of a surface atom's bonds (the etchant: H₂O; the proton's relay: a group of the surface; the surface: amorphous Si₃N₄ with 4.3 NH₂ and 4.3 NH per nm²; the site: 1; the atom's end groups at first: (OH); the kind of bond: one to the solid; the earlier steps' gas: H₂O)", "what_changes": "the number of earlier steps on that atom", "about": "These values are gathered from the members' own records, and the series may have further members that aren't given here. A pair of members is compared in the methods that have both. The methods disagree on it if two put it in opposite orders, each by more than any stated margin, and it's otherwise too close to tell if one is within that margin. Signs are counted likewise. A percentage is null where the mean size is within the margin. Agreement between methods doesn't show that they're right.", "quantities": [{"quantity": "the barrier from the lowest earlier minimum on the surface to the saddle, in eV", "methods_and_checks": ["Plane-wave PAW DFT on slabs in VASP 6.6.1, with no zero-point terms. A learned potential proposed the structures, r²SCAN+rVV10 converged them, and any other method is a single point on those. Where 17 saddles from the same search were set against experiments, mostly for small molecules on silicon and metals, r²SCAN+rVV10's energy from the gas was off by 0.38 eV on average (70% of their mean size), and too low in 16. Against seven measured activation energies of eliminations from silanes, halodisilanes and germanes in the gas, r²SCAN+rVV10 with zero-point terms was off by 0.18 eV on average (8%), and missed our mark on the changes between like reactions (0.28 eV off, or about 100% of their mean size). On those molecules ωB97M-V (7%) and CCSD(T) (5%) met our marks. The highest step of one atom's removal didn't predict the measured activation energies of eight whole etches of Si and SiO₂, and missed our mark. Three of those, all by halogens or their atoms, had a stage for which no path to a stable product was found, and the other five were off by 0.8 eV on average (about 80%). These checks, and any counts of repeated searches, are from calculations in our DFT code, another code. The quickest 26 of 28 steps that were searched afresh in both codes had the same sort of outcome, though in one a search found only a part of the path. Their r²SCAN+rVV10 barriers and other energies differed by a mean 0.018 eV (under 2%), and by at most 0.05 eV but for two reaction energies (0.13 and 0.28 eV), whose searches probably found different products. The other 2 weren't compared. RPBE has no dispersion term, so can put a state that dispersion binds, as it does a large adsorbed molecule, far too high. The methods' agreement is therefore also counted without it."], "members": [{"member": "0, (*N)₃Si(OH), bond to *N (a back bond)", "note": "Its own record lists a doubt.", "r²SCAN+rVV10": 2.08, "HSE06-D3(BJ)": 2.17, "rev-vdW-DF2": 1.97, "RPBE": 2.1}, {"member": "1, (*N)₂Si(OH)₂, bond to *N (a back bond)", "note": "Its own record lists a doubt.", "r²SCAN+rVV10": 1.41, "HSE06-D3(BJ)": 1.44, "rev-vdW-DF2": 1.4, "RPBE": 1.14}, {"member": "2, (*N)Si(OH)₃, bond to *N (a back bond)", "note": "Its own record lists a doubt.", "r²SCAN+rVV10": 3.75, "HSE06-D3(BJ)": 3.86, "rev-vdW-DF2": 3.63, "RPBE": 3.87}], "agreement": {"margin": 0.03, "all methods but RPBE": {"on_each_member's_sign": {"agree": 3, "disagree": 0}, "on_each_pair's_order": {"agree": 3, "disagree": 0}}, "all methods": {"on_each_member's_sign": {"agree": 3, "disagree": 0}, "on_each_pair's_order": {"agree": 3, "disagree": 0}}, "HSE06-D3(BJ) against r²SCAN+rVV10": {"on_each_member's_sign": {"agree": 3, "disagree": 0}, "on_each_pair's_order": {"agree": 3, "disagree": 0}, "mean_difference": 0.0767, "mean_absolute_difference_as_percent_of_the_mean_size": 3.2, "mean_absolute_difference_in_changes_between_members_as_percent_of_their_mean_size": 3.4}, "rev-vdW-DF2 against r²SCAN+rVV10": {"on_each_member's_sign": {"agree": 3, "disagree": 0}, "on_each_pair's_order": {"agree": 3, "disagree": 0}, "mean_difference": -0.08, "mean_absolute_difference_as_percent_of_the_mean_size": 3.3, "mean_absolute_difference_in_changes_between_members_as_percent_of_their_mean_size": 4.7}, "RPBE against r²SCAN+rVV10": {"on_each_member's_sign": {"agree": 3, "disagree": 0}, "on_each_pair's_order": {"agree": 3, "disagree": 0}, "mean_difference": -0.0433, "mean_absolute_difference_as_percent_of_the_mean_size": 5.7, "mean_absolute_difference_in_changes_between_members_as_percent_of_their_mean_size": 16.7}}}, {"quantity": "the largest rise on the whole way from the reactants to the products, any desorption included, in eV", "methods_and_checks": ["Plane-wave PAW DFT on slabs in VASP 6.6.1, with no zero-point terms. A learned potential proposed the structures, r²SCAN+rVV10 converged them, and any other method is a single point on those. Where 17 saddles from the same search were set against experiments, mostly for small molecules on silicon and metals, r²SCAN+rVV10's energy from the gas was off by 0.38 eV on average (70% of their mean size), and too low in 16. Against seven measured activation energies of eliminations from silanes, halodisilanes and germanes in the gas, r²SCAN+rVV10 with zero-point terms was off by 0.18 eV on average (8%), and missed our mark on the changes between like reactions (0.28 eV off, or about 100% of their mean size). On those molecules ωB97M-V (7%) and CCSD(T) (5%) met our marks. The highest step of one atom's removal didn't predict the measured activation energies of eight whole etches of Si and SiO₂, and missed our mark. Three of those, all by halogens or their atoms, had a stage for which no path to a stable product was found, and the other five were off by 0.8 eV on average (about 80%). These checks, and any counts of repeated searches, are from calculations in our DFT code, another code. The quickest 26 of 28 steps that were searched afresh in both codes had the same sort of outcome, though in one a search found only a part of the path. Their r²SCAN+rVV10 barriers and other energies differed by a mean 0.018 eV (under 2%), and by at most 0.05 eV but for two reaction energies (0.13 and 0.28 eV), whose searches probably found different products. The other 2 weren't compared. RPBE has no dispersion term, so can put a state that dispersion binds, as it does a large adsorbed molecule, far too high. The methods' agreement is therefore also counted without it."], "members": [{"member": "0, (*N)₃Si(OH), bond to *N (a back bond)", "note": "Its own record lists a doubt.", "r²SCAN+rVV10": 2.08, "HSE06-D3(BJ)": 2.17, "rev-vdW-DF2": 1.97, "RPBE": 2.1}, {"member": "1, (*N)₂Si(OH)₂, bond to *N (a back bond)", "note": "Its own record lists a doubt.", "r²SCAN+rVV10": 1.41, "HSE06-D3(BJ)": 1.44, "rev-vdW-DF2": 1.4, "RPBE": 1.14}, {"member": "2, (*N)Si(OH)₃, bond to *N (a back bond)", "note": "Its own record lists a doubt.", "r²SCAN+rVV10": 3.75, "HSE06-D3(BJ)": 3.86, "rev-vdW-DF2": 3.63, "RPBE": 3.87}], "agreement": {"margin": 0.03, "all methods but RPBE": {"on_each_member's_sign": {"agree": 3, "disagree": 0}, "on_each_pair's_order": {"agree": 3, "disagree": 0}}, "all methods": {"on_each_member's_sign": {"agree": 3, "disagree": 0}, "on_each_pair's_order": {"agree": 3, "disagree": 0}}, "HSE06-D3(BJ) against r²SCAN+rVV10": {"on_each_member's_sign": {"agree": 3, "disagree": 0}, "on_each_pair's_order": {"agree": 3, "disagree": 0}, "mean_difference": 0.0767, "mean_absolute_difference_as_percent_of_the_mean_size": 3.2, "mean_absolute_difference_in_changes_between_members_as_percent_of_their_mean_size": 3.4}, "rev-vdW-DF2 against r²SCAN+rVV10": {"on_each_member's_sign": {"agree": 3, "disagree": 0}, "on_each_pair's_order": {"agree": 3, "disagree": 0}, "mean_difference": -0.08, "mean_absolute_difference_as_percent_of_the_mean_size": 3.3, "mean_absolute_difference_in_changes_between_members_as_percent_of_their_mean_size": 4.7}, "RPBE against r²SCAN+rVV10": {"on_each_member's_sign": {"agree": 3, "disagree": 0}, "on_each_pair's_order": {"agree": 3, "disagree": 0}, "mean_difference": -0.0433, "mean_absolute_difference_as_percent_of_the_mean_size": 5.7, "mean_absolute_difference_in_changes_between_members_as_percent_of_their_mean_size": 16.7}}}, {"quantity": "the saddle's energy from the gas, in eV", "methods_and_checks": ["Plane-wave PAW DFT on slabs in VASP 6.6.1, with no zero-point terms. A learned potential proposed the structures, r²SCAN+rVV10 converged them, and any other method is a single point on those. Where 17 saddles from the same search were set against experiments, mostly for small molecules on silicon and metals, r²SCAN+rVV10's energy from the gas was off by 0.38 eV on average (70% of their mean size), and too low in 16. Against seven measured activation energies of eliminations from silanes, halodisilanes and germanes in the gas, r²SCAN+rVV10 with zero-point terms was off by 0.18 eV on average (8%), and missed our mark on the changes between like reactions (0.28 eV off, or about 100% of their mean size). On those molecules ωB97M-V (7%) and CCSD(T) (5%) met our marks. The highest step of one atom's removal didn't predict the measured activation energies of eight whole etches of Si and SiO₂, and missed our mark. Three of those, all by halogens or their atoms, had a stage for which no path to a stable product was found, and the other five were off by 0.8 eV on average (about 80%). These checks, and any counts of repeated searches, are from calculations in our DFT code, another code. The quickest 26 of 28 steps that were searched afresh in both codes had the same sort of outcome, though in one a search found only a part of the path. Their r²SCAN+rVV10 barriers and other energies differed by a mean 0.018 eV (under 2%), and by at most 0.05 eV but for two reaction energies (0.13 and 0.28 eV), whose searches probably found different products. The other 2 weren't compared. RPBE has no dispersion term, so can put a state that dispersion binds, as it does a large adsorbed molecule, far too high. The methods' agreement is therefore also counted without it."], "members": [{"member": "0, (*N)₃Si(OH), bond to *N (a back bond)", "note": "Its own record lists a doubt.", "r²SCAN+rVV10": 1.21, "HSE06-D3(BJ)": 1.35, "rev-vdW-DF2": 1.17, "RPBE": 1.77}, {"member": "1, (*N)₂Si(OH)₂, bond to *N (a back bond)", "note": "Its own record lists a doubt.", "r²SCAN+rVV10": 0.63, "HSE06-D3(BJ)": 0.74, "rev-vdW-DF2": 0.71, "RPBE": 0.95}, {"member": "2, (*N)Si(OH)₃, bond to *N (a back bond)", "note": "Its own record lists a doubt.", "r²SCAN+rVV10": 3.06, "HSE06-D3(BJ)": 3.25, "rev-vdW-DF2": 3.04, "RPBE": 3.73}], "agreement": {"margin": 0.03, "all methods but RPBE": {"on_each_member's_sign": {"agree": 3, "disagree": 0}, "on_each_pair's_order": {"agree": 3, "disagree": 0}}, "all methods": {"on_each_member's_sign": {"agree": 3, "disagree": 0}, "on_each_pair's_order": {"agree": 3, "disagree": 0}}, "HSE06-D3(BJ) against r²SCAN+rVV10": {"on_each_member's_sign": {"agree": 3, "disagree": 0}, "on_each_pair's_order": {"agree": 3, "disagree": 0}, "mean_difference": 0.147, "mean_absolute_difference_as_percent_of_the_mean_size": 9.0, "mean_absolute_difference_in_changes_between_members_as_percent_of_their_mean_size": 3.3}, "rev-vdW-DF2 against r²SCAN+rVV10": {"on_each_member's_sign": {"agree": 3, "disagree": 0}, "on_each_pair's_order": {"agree": 3, "disagree": 0}, "mean_difference": 0.00667, "mean_absolute_difference_as_percent_of_the_mean_size": 2.9, "mean_absolute_difference_in_changes_between_members_as_percent_of_their_mean_size": 4.9}, "RPBE against r²SCAN+rVV10": {"on_each_member's_sign": {"agree": 3, "disagree": 0}, "on_each_pair's_order": {"agree": 3, "disagree": 0}, "mean_difference": 0.517, "mean_absolute_difference_as_percent_of_the_mean_size": 31.6, "mean_absolute_difference_in_changes_between_members_as_percent_of_their_mean_size": 14.4}}}, {"quantity": "the adsorption energy, in eV", "methods_and_checks": ["Plane-wave PAW DFT on slabs in VASP 6.6.1, with no zero-point terms. A learned potential proposed the structures, r²SCAN+rVV10 converged them, and any other method is a single point on those. Where 17 saddles from the same search were set against experiments, mostly for small molecules on silicon and metals, r²SCAN+rVV10's energy from the gas was off by 0.38 eV on average (70% of their mean size), and too low in 16. Against seven measured activation energies of eliminations from silanes, halodisilanes and germanes in the gas, r²SCAN+rVV10 with zero-point terms was off by 0.18 eV on average (8%), and missed our mark on the changes between like reactions (0.28 eV off, or about 100% of their mean size). On those molecules ωB97M-V (7%) and CCSD(T) (5%) met our marks. The highest step of one atom's removal didn't predict the measured activation energies of eight whole etches of Si and SiO₂, and missed our mark. Three of those, all by halogens or their atoms, had a stage for which no path to a stable product was found, and the other five were off by 0.8 eV on average (about 80%). These checks, and any counts of repeated searches, are from calculations in our DFT code, another code. The quickest 26 of 28 steps that were searched afresh in both codes had the same sort of outcome, though in one a search found only a part of the path. Their r²SCAN+rVV10 barriers and other energies differed by a mean 0.018 eV (under 2%), and by at most 0.05 eV but for two reaction energies (0.13 and 0.28 eV), whose searches probably found different products. The other 2 weren't compared. RPBE has no dispersion term, so can put a state that dispersion binds, as it does a large adsorbed molecule, far too high. The methods' agreement is therefore also counted without it."], "members": [{"member": "0, (*N)₃Si(OH), bond to *N (a back bond)", "note": "Its own record lists a doubt.", "r²SCAN+rVV10": -0.87, "HSE06-D3(BJ)": -0.81, "rev-vdW-DF2": -0.81, "RPBE": -0.32}, {"member": "1, (*N)₂Si(OH)₂, bond to *N (a back bond)", "note": "Its own record lists a doubt.", "r²SCAN+rVV10": -0.77, "HSE06-D3(BJ)": -0.7, "rev-vdW-DF2": -0.69, "RPBE": -0.19}, {"member": "2, (*N)Si(OH)₃, bond to *N (a back bond)", "note": "Its own record lists a doubt.", "r²SCAN+rVV10": -0.69, "HSE06-D3(BJ)": -0.61, "rev-vdW-DF2": -0.6, "RPBE": -0.14}], "agreement": {"margin": 0.03, "all methods but RPBE": {"on_each_member's_sign": {"agree": 3, "disagree": 0}, "on_each_pair's_order": {"agree": 3, "disagree": 0}}, "all methods": {"on_each_member's_sign": {"agree": 3, "disagree": 0}, "on_each_pair's_order": {"agree": 3, "disagree": 0}}, "HSE06-D3(BJ) against r²SCAN+rVV10": {"on_each_member's_sign": {"agree": 3, "disagree": 0}, "on_each_pair's_order": {"agree": 3, "disagree": 0}, "mean_difference": 0.07, "mean_absolute_difference_as_percent_of_the_mean_size": 9.0, "mean_absolute_difference_in_changes_between_members_as_percent_of_their_mean_size": 11.1}, "rev-vdW-DF2 against r²SCAN+rVV10": {"on_each_member's_sign": {"agree": 3, "disagree": 0}, "on_each_pair's_order": {"agree": 3, "disagree": 0}, "mean_difference": 0.0767, "mean_absolute_difference_as_percent_of_the_mean_size": 9.9, "mean_absolute_difference_in_changes_between_members_as_percent_of_their_mean_size": 16.7}, "RPBE against r²SCAN+rVV10": {"on_each_member's_sign": {"agree": 3, "disagree": 0}, "on_each_pair's_order": {"agree": 3, "disagree": 0}, "mean_difference": 0.56, "mean_absolute_difference_as_percent_of_the_mean_size": 72.1, "mean_absolute_difference_in_changes_between_members_as_percent_of_their_mean_size": 16.7}}}, {"quantity": "the reaction energy, in eV", "methods_and_checks": ["Plane-wave PAW DFT on slabs in VASP 6.6.1, with no zero-point terms. A learned potential proposed the structures, r²SCAN+rVV10 converged them, and any other method is a single point on those. Where 17 saddles from the same search were set against experiments, mostly for small molecules on silicon and metals, r²SCAN+rVV10's energy from the gas was off by 0.38 eV on average (70% of their mean size), and too low in 16. Against seven measured activation energies of eliminations from silanes, halodisilanes and germanes in the gas, r²SCAN+rVV10 with zero-point terms was off by 0.18 eV on average (8%), and missed our mark on the changes between like reactions (0.28 eV off, or about 100% of their mean size). On those molecules ωB97M-V (7%) and CCSD(T) (5%) met our marks. The highest step of one atom's removal didn't predict the measured activation energies of eight whole etches of Si and SiO₂, and missed our mark. Three of those, all by halogens or their atoms, had a stage for which no path to a stable product was found, and the other five were off by 0.8 eV on average (about 80%). These checks, and any counts of repeated searches, are from calculations in our DFT code, another code. The quickest 26 of 28 steps that were searched afresh in both codes had the same sort of outcome, though in one a search found only a part of the path. Their r²SCAN+rVV10 barriers and other energies differed by a mean 0.018 eV (under 2%), and by at most 0.05 eV but for two reaction energies (0.13 and 0.28 eV), whose searches probably found different products. The other 2 weren't compared. RPBE has no dispersion term, so can put a state that dispersion binds, as it does a large adsorbed molecule, far too high. The methods' agreement is therefore also counted without it."], "members": [{"member": "0, (*N)₃Si(OH), bond to *N (a back bond)", "note": "Its own record lists a doubt. It's to the lowest product found, which is at another bond or site than the path. The path's own is -0.33 eV in r²SCAN+rVV10.", "r²SCAN+rVV10": -1.72, "HSE06-D3(BJ)": -1.61, "rev-vdW-DF2": -1.52, "RPBE": -1.13}, {"member": "1, (*N)₂Si(OH)₂, bond to *N (a back bond)", "note": "Its own record lists a doubt. It's to the lowest product found. The path's own is -1.04 eV in r²SCAN+rVV10.", "r²SCAN+rVV10": -1.45, "HSE06-D3(BJ)": -1.38, "rev-vdW-DF2": -1.32, "RPBE": -1.17}, {"member": "2, (*N)Si(OH)₃, bond to *N (a back bond)", "note": "Its own record lists a doubt. It's to the lowest product found. The path's own is +0.73 eV in r²SCAN+rVV10.", "r²SCAN+rVV10": 0.51, "HSE06-D3(BJ)": 0.66, "rev-vdW-DF2": 0.54, "RPBE": -0.01}], "agreement": {"margin": 0.03, "all methods but RPBE": {"on_each_member's_sign": {"agree": 3, "disagree": 0}, "on_each_pair's_order": {"agree": 3, "disagree": 0}}, "all methods": {"on_each_member's_sign": {"agree": 2, "disagree": 0, "too_close_to_tell": 1}, "on_each_pair's_order": {"agree": 2, "disagree": 1}}, "HSE06-D3(BJ) against r²SCAN+rVV10": {"on_each_member's_sign": {"agree": 3, "disagree": 0}, "on_each_pair's_order": {"agree": 3, "disagree": 0}, "mean_difference": 0.11, "mean_absolute_difference_as_percent_of_the_mean_size": 9.0, "mean_absolute_difference_in_changes_between_members_as_percent_of_their_mean_size": 3.6}, "rev-vdW-DF2 against r²SCAN+rVV10": {"on_each_member's_sign": {"agree": 3, "disagree": 0}, "on_each_pair's_order": {"agree": 3, "disagree": 0}, "mean_difference": 0.12, "mean_absolute_difference_as_percent_of_the_mean_size": 9.8, "mean_absolute_difference_in_changes_between_members_as_percent_of_their_mean_size": 7.6}, "RPBE against r²SCAN+rVV10": {"on_each_member's_sign": {"agree": 2, "disagree": 0, "too_close_to_tell": 1}, "on_each_pair's_order": {"agree": 2, "disagree": 1}, "mean_difference": 0.117, "mean_absolute_difference_as_percent_of_the_mean_size": 37.8, "mean_absolute_difference_in_changes_between_members_as_percent_of_their_mean_size": 49.8}}}]}